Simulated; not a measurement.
{"formula": "GeV4Se8", "space_group": "Imm2", "property": "Bader charges", "method": {"name": "r²SCAN, with Bader's analysis of the density", "program": "our DFT code", "known_error": "In our tests on over 100 crystals, our DFT code's and VASP's mean charges of an element differed by 0.01 e in the median, and by about 0.3 e at most, in perchlorates, where our DFT code's match a calculation with all the electrons."}, "notes": ["Sites are numbered by element in the order of the structure's list, and are given only where an element's atoms differ by 0.05 e or more.", "A Bader charge is not an oxidation state: in a salt it's usually smaller, and in an alloy it also counts how the atoms share the space.", "Our own script averages the atoms' charges, and gives any maximum of the density on a bond between two like atoms of a non-metal or metalloid to those atoms.", "Electrons between the atoms, as in an electride, count as an atom's unless the density has a maximum there.", "The remaining notes are on the crystal's structure and ground state.", "Without a U, r²SCAN can turn an insulating sulfide or selenide with moments into a metal, as r²SCAN did GaV₄S₈ in our tests, though most such metals had no gap in HSE06 either.", "r²SCAN can give a metal moments that are too large, or that the real one lacks, and can choose the wrong order."], "values": {"mean_charges_e": {"Ge": 0.91, "V": 1.36, "Se": -0.79}, "charges_of_unlike_sites_e": {"Se1": -0.82, "Se2": -0.77, "Se3": -0.83, "Se4": -0.76}, "mean_basin_volumes_Å3": {"Ge": 17.8, "V": 10.6, "Se": 27.6}}, "structure": {"cell": {"a": 7.417, "b": 7.423, "c": 10.189}, "sites": [["Ge", "2a", 0, 0, 0], ["V", "4c", 0.2236, 0, 0.3993], ["V", "4d", 0, 0.2285, 0.6031], ["Se", "4c", 0.2422, 0, 0.6351], ["Se", "4c", 0.2717, 0, 0.1362], ["Se", "4d", 0, 0.2462, 0.3674], ["Se", "4d", 0, 0.2764, 0.8666]], "relaxed_in": "r²SCAN", "starting_structure": "a calculated one from the Materials Project"}, "ground_state": {"method": "r²SCAN", "program": "our DFT code", "energy_above_hull_meV_per_atom": 4, "magnetic_order": "antiferromagnetic"}, "notes_on_the_results": {"notes": ["The remaining notes are on the crystal's structure and ground state.", "The crystal's structure is within 0.1 Å of space group I-4m2.", "The crystal's relaxation began in space group R3m with 13 atoms in the primitive cell, and didn't keep that symmetry."]}, "run_times": {"this_property": ["Our DFT code, r²SCAN single point with Bader charges (26 atoms, 192 k-points, spin-polarised): 5.6 min on 16 vCPUs (Intel Xeon)."]}}